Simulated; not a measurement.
{"material": "amorphous SiO₂/largely crystalline HfO₂ with an oxide layer of 75% Y and 25% Tl", "family": "dipole layers between amorphous silica and largely crystalline hafnia", "design": {"dopant": "Tl", "codopant": "Y", "share": 75}, "added_cations_1e14_per_cm2": {"Tl": 1.81, "Y": 5.44}, "method": "Learned potentials made this structure. NEP89 quenched the two films, and PET-MAD relaxed them, and then, with every mass set to 25 u, melted the middle of the stack at 5000 K, held it at 3200 K for 4.5 ps, cooled it to 1400 K in 9 ps and then to 100 K, and relaxed it. r²SCAN at 500 eV (PAW, Γ point, dipole correction) then relaxed it for up to 12 steps, towards 0.12 eV/Å. Atoms tagged 0 stayed where the potentials put them, and those tagged 2 moved as one body. The undoped stacks' and crystalline oxides' values were calculated beforehand in the DFT code, with the same PAW files. A threshold shift is the vacuum step of a blank, which is the same stack with a layer of HfO₂, less this stack's.", "check_against_measurements": "This method missed its check: for six elements, differences between mean shifts were 0.32 V off, where 0.25 was allowed and predicting no change gives 0.44. That supports a large change's direction, and not its size. The other quantities are unchecked. No measured shift was compared for Tl. Measured with Y alone, in other stacks: −0.14 V for 0.1 nm of its oxide, and −0.22 V for 0.7 nm (Zheng et al., IEEE Transactions on Electron Devices, 2022).", "limits": "There is no silicon channel, gate metal or fixed charge, and the layer was put at the interface by hand. The potentials have no explicit long-range electrostatics. PET-MAD's energies favour large dipoles more than r²SCAN's do, so it probably exaggerates differences between layers. The slab's free faces can set its gap. The melt's height is fixed by an assumed volume for each oxide, which the added thickness mostly repeats.", "note": "This is one small glass. Its step scatters from glass to glass by 0.6 to 1.2 V, depending on the layer, so only the mean of many is a prediction. A state's shares are as the DFT code divides it among the atoms, and another division would give other shares.", "zero_of_the_shifts": "The blank only adds HfO₂ to HfO₂, which should shift nothing, yet its vacuum step lies 0.26 ± 0.05 V from that of the stack with no layer, for an unknown cause. So the zero of these shifts is unsure by about that much, and those from the blank were mostly more negative than the measured ones.", "threshold_shift_of_all_cells_V": {"mean": -0.614, "standard_error": 0.071, "cells": 126, "mean_from_the_stack_with_no_layer": -0.345}, "r2SCAN": {"vacuum_step_hafnia_less_silica_eV": -1.45, "slab_gap_eV": 3.508, "highest_filled_state_shares": {"Si": 0.0, "O": 0.67, "Hf": 0.02, "Y": 0.02, "Tl": 0.28}, "lowest_empty_state_shares": {"Si": 0.01, "O": 0.35, "Hf": 0.03, "Y": 0.16, "Tl": 0.44}, "threshold_shift_V": -0.155, "largest_force_left_eV_per_angstrom": 0.105, "dopants": {"Tl": {"effective_coordination_number": 4.33, "oxygen_bond_angstrom": 2.776, "share_of_its_oxygens_on_Si": 0.56, "share_of_its_oxygens_on_Hf": 0.33}, "Y": {"effective_coordination_number": 5.35, "oxygen_bond_angstrom": 2.255, "share_of_its_oxygens_on_Si": 0.44, "share_of_its_oxygens_on_Hf": 0.64}}, "Si_O_Si_bridges": 43, "oxygens_on_one_Si": 10, "O_O_bonds": 0}, "structure_from_the_learned_potentials": {"cell_angstrom": [10.5, 10.5, 29.0], "elements": "Si Si O O Si O O Si O Si Si Si O O O O Si Si O O O O Si O O O O O Si O Si O O O O O Si O Si O Si O O O O O O O O O Si O Si Si Si Si O Si O O O O O Si Si O O O O O O Si O Hf O Hf O O O O O O O O O Hf O Hf Hf O O O O O O Hf Hf O Hf Hf O O O O O O Hf Hf O Hf Hf Hf O O Hf O Hf O O Hf O Hf O O Hf Hf O Hf O O O O O O Hf O O O O Hf O Hf O O O Y Y Tl O Y O Y O O Y Y O O O Tl O O", "tags": "011000010001101000101101010110100101011010111000000101110001111011010101222121111121211212211212111121122221112122212222222212112221112211221111111111111111111111", "positions_angstrom": [[4.136, 7.156, 6.215], [7.013, 9.729, 12.392], [6.355, 8.667, 15.845], [8.192, 3.64, 8.533], [0.783, 10.255, 5.867], [3.46, 0.611, 8.899], [5.888, 6.121, 8.434], [1.237, 4.946, 10.49], [10.328, 5.417, 7.812], [1.398, 2.364, 6.361], [1.23, 7.497, 5.786], [4.754, 6.23, 11.601], [10.467, 7.774, 12.149], [1.045, 3.868, 5.937], [2.187, 3.697, 9.921], [9.166, 0.664, 8.732], [3.33, 0.616, 7.292], [4.938, 7.411, 8.83], [3.921, 6.855, 12.821], [4.761, 0.127, 6.752], [3.621, 0.117, 11.24], [6.111, 5.698, 12.42], [5.347, 4.935, 7.412], [2.126, 8.874, 10.284], [4.253, 4.158, 8.321], [8.402, 9.323, 11.524], [7.31, 9.97, 6.968], [1.476, 6.269, 9.576], [9.248, 7.912, 11.077], [4.71, 5.647, 6.096], [8.918, 3.772, 10.002], [0.608, 2.029, 7.742], [0.932, 1.259, 5.232], [1.126, 0.727, 10.045], [3.703, 7.352, 7.774], [4.2, 4.924, 10.882], [5.804, 9.42, 7.036], [4.64, 2.449, 10.471], [3.496, 0.646, 14.073], [8.168, 1.87, 6.587], [10.498, 1.468, 9.16], [9.794, 10.191, 6.463], [6.486, 0.698, 16.328], [6.205, 0.424, 11.577], [10.105, 4.834, 10.239], [0.265, 6.257, 5.343], [1.03, 7.616, 7.416], [5.348, 8.243, 5.968], [2.071, 10.156, 6.885], [5.714, 8.797, 8.54], [7.937, 3.423, 6.96], [9.797, 2.428, 10.272], [8.584, 0.428, 7.21], [2.552, 10.369, 10.045], [3.833, 3.744, 9.859], [7.718, 5.454, 12.128], [6.418, 3.913, 6.783], [10.377, 4.962, 6.25], [2.784, 7.264, 5.358], [4.777, 7.36, 10.432], [8.167, 6.718, 11.233], [8.491, 5.436, 13.544], [4.683, 10.122, 14.585], [0.256, 6.779, 8.581], [4.762, 1.22, 11.548], [7.319, 10.434, 13.922], [2.973, 2.084, 6.662], [9.737, 7.721, 9.486], [0.846, 8.879, 5.016], [7.846, 4.106, 11.181], [8.918, 4.305, 6.005], [6.209, 10.12, 15.138], [3.549, 0.338, 23.92], [10.168, 7.336, 22.456], [6.035, 2.087, 22.156], [8.632, 5.662, 19.857], [6.032, 5.586, 22.164], [6.98, 6.322, 16.184], [4.81, 0.38, 20.234], [7.401, 3.993, 19.918], [2.064, 5.385, 17.957], [7.462, 6.95, 18.939], [0.783, 9.085, 22.164], [1.884, 4.693, 15.074], [0.781, 5.587, 22.17], [8.701, 5.205, 16.284], [1.672, 7.403, 14.446], [2.256, 2.087, 23.548], [5.702, 0.279, 18.336], [8.797, 3.835, 23.925], [8.758, 2.092, 21.961], [9.605, 3.55, 15.545], [2.309, 7.414, 19.606], [3.511, 2.094, 21.964], [9.583, 0.351, 20.188], [10.168, 3.836, 22.453], [3.294, 2.135, 19.764], [7.281, 3.765, 17.029], [0.777, 4.02, 18.748], [8.619, 2.273, 19.932], [6.033, 9.086, 22.161], [9.766, 7.283, 20.359], [9.966, 3.903, 20.384], [3.509, 9.084, 21.968], [3.546, 3.836, 23.923], [8.755, 5.585, 21.968], [2.254, 5.585, 23.553], [3.447, 8.964, 19.859], [9.942, 9.11, 18.115], [8.769, 8.916, 19.623], [2.254, 9.085, 23.552], [2.23, 6.317, 16.046], [8.797, 0.339, 23.915], [8.796, 7.336, 23.926], [7.504, 9.085, 23.549], [9.579, 5.159, 18.152], [10.172, 0.337, 22.448], [6.356, 3.835, 23.974], [3.506, 5.585, 21.966], [7.505, 2.087, 23.545], [3.546, 7.335, 23.921], [4.921, 0.337, 22.45], [6.358, 0.338, 23.974], [1.106, 3.835, 23.98], [3.426, 5.731, 19.75], [7.503, 5.585, 23.551], [4.311, 1.67, 13.042], [5.938, 3.71, 18.544], [1.108, 0.337, 23.974], [1.106, 7.338, 23.984], [6.355, 7.337, 23.977], [2.207, 3.934, 20.138], [5.028, 5.558, 18.36], [4.533, 9.05, 18.115], [4.918, 3.836, 22.449], [8.758, 9.082, 21.966], [4.696, 3.748, 20.285], [4.724, 7.337, 20.356], [0.784, 2.088, 22.161], [4.918, 7.334, 22.45], [4.623, 2.151, 18.22], [5.905, 7.383, 17.594], [2.96, 1.526, 15.277], [1.843, 2.444, 18.033], [4.183, 6.858, 16.131], [2.24, 8.293, 12.429], [1.326, 2.657, 15.792], [10.372, 0.652, 12.708], [1.449, 5.163, 12.047], [0.537, 0.464, 18.303], [10.438, 0.94, 16.22], [0.253, 5.841, 13.679], [9.794, 2.389, 18.339], [7.169, 1.67, 18.742], [5.624, 7.044, 14.4], [8.448, 1.933, 16.523], [10.276, 6.338, 15.867], [7.071, 9.4, 18.688], [2.324, 0.242, 19.592], [9.741, 8.818, 15.531], [2.288, 10.245, 13.448], [6.24, 8.419, 12.835]]}, "structure_after_r2SCAN": {"cell_angstrom": [10.5, 10.5, 29.0], "elements": "Si Si O O Si O O Si O Si Si Si O O O O Si Si O O O O Si O O O O O Si O Si O O O O O Si O Si O Si O O O O O O O O O Si O Si Si Si Si O Si O O O O O Si Si O O O O O O Si O Hf O Hf O O O O O O O O O Hf O Hf Hf O O O O O O Hf Hf O Hf Hf O O O O O O Hf Hf O Hf Hf Hf O O Hf O Hf O O Hf O Hf O O Hf Hf O Hf O O O O O O Hf O O O O Hf O Hf O O O Y Y Tl O Y O Y O O Y Y O O O Tl O O", "tags": "011000010001101000101101010110100101011010111000000101110001111011010101222121111121211212211212111121122221112122212222222212112221112211221111111111111111111111", "positions_angstrom": [[4.136, 7.156, 6.215], [6.97, 9.811, 12.192], [6.266, 8.92, 15.66], [8.192, 3.64, 8.533], [0.783, 10.255, 5.867], [3.46, 0.611, 8.899], [5.888, 6.121, 8.434], [1.184, 4.92, 10.464], [10.328, 5.417, 7.812], [1.398, 2.364, 6.361], [1.23, 7.497, 5.786], [4.616, 6.217, 11.562], [10.413, 7.796, 12.004], [1.045, 3.868, 5.937], [2.106, 3.692, 9.822], [9.166, 0.664, 8.732], [3.33, 0.616, 7.292], [4.938, 7.411, 8.83], [3.786, 6.894, 12.752], [4.761, 0.127, 6.752], [3.606, 0.02, 11.189], [5.999, 5.753, 12.355], [5.347, 4.935, 7.412], [2.031, 8.89, 10.132], [4.253, 4.158, 8.321], [8.363, 9.374, 11.369], [7.31, 9.97, 6.968], [1.449, 6.277, 9.606], [9.18, 7.953, 10.96], [4.71, 5.647, 6.096], [8.877, 3.797, 10.007], [0.608, 2.029, 7.742], [0.932, 1.259, 5.232], [1.121, 0.787, 10.05], [3.703, 7.352, 7.774], [4.09, 4.892, 10.873], [5.804, 9.42, 7.036], [4.55, 2.431, 10.353], [3.372, 0.758, 13.898], [8.168, 1.87, 6.587], [10.48, 1.497, 9.161], [9.794, 10.191, 6.463], [6.265, 0.992, 15.972], [6.168, 0.487, 11.359], [10.042, 4.881, 10.237], [0.265, 6.257, 5.343], [1.03, 7.616, 7.416], [5.348, 8.243, 5.968], [2.071, 10.156, 6.885], [5.714, 8.797, 8.54], [7.937, 3.423, 6.96], [9.768, 2.461, 10.27], [8.584, 0.428, 7.21], [2.5, 10.379, 9.988], [3.749, 3.739, 9.809], [7.6, 5.536, 12.073], [6.418, 3.913, 6.783], [10.377, 4.962, 6.25], [2.784, 7.264, 5.358], [4.68, 7.349, 10.405], [8.088, 6.766, 11.16], [8.318, 5.6, 13.525], [4.546, 10.172, 14.318], [0.256, 6.779, 8.581], [4.7, 1.209, 11.412], [7.212, 10.591, 13.688], [2.973, 2.084, 6.662], [9.679, 7.724, 9.393], [0.846, 8.879, 5.016], [7.798, 4.156, 11.187], [8.918, 4.305, 6.005], [6.072, 10.315, 14.874], [3.315, 0.634, 23.515], [9.934, 7.632, 22.052], [5.801, 2.383, 21.752], [8.446, 5.954, 19.469], [5.798, 5.882, 21.759], [6.797, 6.58, 15.999], [4.55, 0.693, 19.846], [7.19, 4.31, 19.493], [1.876, 5.679, 17.678], [7.277, 7.324, 18.698], [0.549, 9.38, 21.76], [1.789, 4.917, 14.896], [0.547, 5.883, 21.765], [8.49, 5.443, 15.856], [1.519, 7.61, 14.215], [2.022, 2.383, 23.144], [5.439, 0.592, 17.952], [8.563, 4.131, 23.52], [8.524, 2.388, 21.556], [9.516, 3.787, 15.197], [2.086, 7.707, 19.246], [3.277, 2.39, 21.56], [9.347, 0.643, 19.801], [9.934, 4.132, 22.049], [3.055, 2.427, 19.373], [7.088, 3.99, 16.598], [0.543, 4.29, 18.348], [8.379, 2.562, 19.529], [5.799, 9.381, 21.756], [9.584, 7.576, 19.968], [9.749, 4.173, 19.979], [3.275, 9.38, 21.563], [3.312, 4.132, 23.518], [8.521, 5.881, 21.564], [2.02, 5.881, 23.148], [3.193, 9.27, 19.469], [9.637, 9.396, 17.73], [8.503, 9.183, 19.274], [2.02, 9.381, 23.147], [2.099, 6.572, 15.809], [8.563, 0.635, 23.51], [8.562, 7.632, 23.522], [7.269, 9.381, 23.144], [9.342, 5.414, 17.764], [9.937, 0.633, 22.043], [6.122, 4.131, 23.57], [3.272, 5.881, 21.562], [7.271, 2.383, 23.14], [3.312, 7.631, 23.517], [4.687, 0.633, 22.046], [6.124, 0.634, 23.57], [0.872, 4.131, 23.576], [3.212, 6.002, 19.371], [7.269, 5.881, 23.147], [4.231, 1.744, 12.871], [5.732, 3.977, 18.131], [0.874, 0.633, 23.57], [0.872, 7.634, 23.58], [6.121, 7.633, 23.572], [1.955, 4.196, 19.761], [4.849, 5.83, 18.032], [4.272, 9.372, 17.73], [4.684, 4.132, 22.044], [8.523, 9.378, 21.562], [4.465, 4.029, 19.884], [4.525, 7.651, 19.916], [0.549, 2.384, 21.756], [4.684, 7.63, 22.046], [4.367, 2.456, 17.816], [5.698, 7.724, 17.404], [2.884, 1.659, 15.105], [1.6, 2.713, 17.652], [4.015, 7.168, 15.914], [2.196, 8.435, 12.287], [1.205, 2.846, 15.422], [10.284, 0.788, 12.749], [1.398, 5.021, 12.028], [0.287, 0.716, 17.923], [10.26, 1.167, 15.807], [0.152, 5.982, 13.479], [9.541, 2.636, 17.929], [6.885, 1.978, 18.403], [5.494, 7.251, 14.265], [8.279, 2.189, 16.086], [10.122, 6.568, 15.59], [6.776, 9.709, 18.39], [2.063, 0.53, 19.212], [9.488, 8.973, 15.247], [2.117, 10.413, 13.29], [6.186, 8.517, 12.648]]}, "run_times": ["melt and quench of 2 cells with the learned potential PET-MAD, 64 runs (162 atoms): 1,993 to 5,493 s each on 4 vCPUs (AMD EPYC, Intel Xeon).", "r²SCAN relaxation, 126 runs (162 atoms): 98 to 1,571 s each on 16 vCPUs (AMD EPYC, Intel Xeon).", "HSE06 single point, 3 runs (162 atoms): 834 to 1,563 s each on 16 vCPUs (Intel Xeon)."]}